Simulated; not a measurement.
{"formula": "Zr2SeS3", "space_group": "C2/m", "property": "Bader charges", "method": {"name": "r²SCAN+rVV10, with Bader's analysis of the density", "program": "our DFT code", "known_error": "In our tests on over 100 crystals, our DFT code's and VASP's mean charges of an element differed by 0.01 e in the median, and by about 0.3 e at most, in perchlorates, where our DFT code's match a calculation with all the electrons."}, "notes": ["A Bader charge is not an oxidation state: in a salt it's usually smaller, and in an alloy it also counts how the atoms share the space.", "Our own script averages the atoms' charges, and gives any maximum of the density on a bond between two like atoms of a non-metal or metalloid to those atoms."], "caution": "The crystal's structure or ground state is in some doubt; see the notes after the results.", "values": {"mean_charges_e": {"Zr": 2.15, "Se": -0.99, "S": -1.11}, "mean_basin_volumes_Å3": {"Zr": 12.5, "Se": 31.8, "S": 29.5}}, "structure": {"cell": {"a": 16.075, "b": 3.707, "c": 12.832, "beta": 130.54}, "sites": [["Zr", "4i", 0.2457, 0, 0.1206], ["Zr", "4i", 0.2528, 0, 0.626], ["Se", "4i", 0.1209, 0, 0.6865], ["S", "4i", 0.1314, 0, 0.1949], ["S", "4i", 0.3677, 0, 0.0549], ["S", "4i", 0.3662, 0, 0.5518]], "relaxed_in": "r²SCAN+rVV10", "starting_structure": "a calculated one from the Alexandria database"}, "ground_state": {"method": "r²SCAN+rVV10", "program": "our DFT code", "energy_above_hull_meV_per_atom": 10, "magnetic_order": "none"}, "notes_on_the_results": {"notes": ["The remaining notes are on the crystal's structure and ground state.", "At its size, the gap in r²SCAN+rVV10 is typically 20 to 40% too narrow, by our tests, and can be under half the real one."]}, "run_times": {"this_property": ["Our DFT code, r²SCAN+rVV10 single point with Bader charges (12 atoms, 135 k-points): 11 s on 16 vCPUs (AMD EPYC)."]}}